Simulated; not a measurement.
{"formula": "La2Co3Sn5", "space_group": "Ibam", "property": "Bader charges", "method": {"name": "r²SCAN, with Bader's analysis of the density", "program": "our DFT code", "known_error": "In our tests on over 100 crystals, our DFT code's and VASP's mean charges of an element differed by 0.01 e in the median, and by about 0.3 e at most, in perchlorates, where our DFT code's match a calculation with all the electrons."}, "notes": ["Sites are numbered by element in the order of the structure's list, and are given only where an element's atoms differ by 0.05 e or more.", "A Bader charge is not an oxidation state: in a salt it's usually smaller, and in an alloy it also counts how the atoms share the space.", "Our own script averages the atoms' charges, and gives any maximum of the density on a bond between two like atoms of a non-metal or metalloid to those atoms.", "Electrons between the atoms, as in an electride, count as an atom's unless the density has a maximum there.", "The values leave out spin–orbit coupling.", "The remaining notes are on the crystal's structure and ground state.", "r²SCAN puts the magnetic metals Cr, Fe and Co too low in energy beside many of their compounds, so one that has been made can seem unstable, most of all where that element is among its competing phases.", "r²SCAN can give a metal moments that are too large, or that the real one lacks, and can choose the wrong order."], "caution": "The crystal's structure or ground state is in some doubt; see the notes after the results.", "structure": {"cell": {"a": 10.66, "b": 12.883, "c": 6.399}, "sites": [["La", "8j", 0.2418, 0.3622, 0], ["Co", "4a", 0, 0, 0.25], ["Co", "8j", 0.1116, 0.6351, 0], ["Sn", "4b", 0.5, 0, 0.25], ["Sn", "8g", 0, 0.2427, 0.25], ["Sn", "8j", 0.16, 0.0951, 0]], "relaxed_in": "r²SCAN", "starting_structure": "a guess, made by putting other elements into a known structure and scaling its cell"}, "values": {"mean_charges_e": {"La": 1.47, "Co": -0.43, "Sn": -0.33}, "charges_of_unlike_sites_e": {"Co1": -0.2, "Co2": -0.55, "Sn1": -0.18, "Sn2": -0.32, "Sn3": -0.41}, "mean_basin_volumes_Å3": {"La": 23.0, "Co": 16.8, "Sn": 24.7}}, "ground_state": {"method": "r²SCAN", "program": "our DFT code", "energy_above_hull_meV_per_atom": 79, "magnetic_order": "antiferromagnetic", "kind_of_order_is_decided_in_this_method": false}, "notes_on_the_results": {"notes": ["The remaining notes are on the crystal's structure and ground state.", "The crystal's relaxation began in space group C2/c with 20 atoms in the primitive cell, and ended within 0.03 Å of the higher symmetry of space group Ibam.", "The magnetic order is undecided, since the lowest states are too close to rank with confidence.", "In its magnetic order, a distortion shifts atoms by up to 0.01 Å, which is averaged out in the structure that is given."]}, "run_times": {"this_property": ["Our DFT code, r²SCAN single point with Bader charges (40 atoms, 112 k-points, spin-polarised): 31 min on 16 vCPUs (Intel Xeon)."]}}